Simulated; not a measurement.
{"formula": "GaPSe3S", "space_group": "P1", "property": "Pockels effect", "method": {"name": "r²SCAN perturbation theory for χ⁽²⁾, the Raman tensors and the Born charges, and r²SCAN+rVV10 finite displacements for the vibrations at Γ, in a clamped cell at 0 K and at low optical frequency", "program": "The DFT code, with our own scripts for combining those by Veithen, Gonze and Ghosez's formula", "known_error": "In our tests on ten bulk crystals with gaps over 1.5 eV in r²SCAN, a main entry was typically 16% from the measured one and 0.6 to 1.3 times it, but three or four times off against films of AlN and GaN, and other entries were rougher."}, "notes": ["r is in Voigt's notation, with x along a, y along b and z normal to both. Symmetry gives the entries that aren't listed, and all change sign in the inverted crystal.", "Each largest value is over all polarisations of the light and directions of the field. The field's sense, which isn't given, is the one that makes r positive, and its parts' signs follow that.", "A field E changes the refractive index n by −n³rE/2.", "The electrons' and the ions' parts are given for the six largest entries only.", "The remaining notes are on the crystal's structure and ground state.", "The gap in r²SCAN+rVV10 is typically 20 to 30% too narrow, by our tests."], "values": {"largest_r_pm_per_V": 8.37, "largest_n3r_pm_per_V": 138, "largest_n3r_over_the_permittivity_along_the_field_pm_per_V": 15.4, "of_the_largest_r": {"light_polarised": "at θ = 53° from z and φ = 154° from x", "field": "at θ = 62° from z and φ = 143° from x", "electrons_part_pm_per_V": 6.03, "ions_part_pm_per_V": 2.34, "clamped_permittivity_along_the_field": 9.04, "vibrations_that_give_most": [{"frequency_cm-1": 63, "part_pm_per_V": 1.47, "kinetic_energy": "87% on Se"}, {"frequency_cm-1": 77, "part_pm_per_V": 1.05, "kinetic_energy": "77% on Se and 15% on S"}]}, "r_pm_per_V": {"r52": -5.35, "r41": -5.13, "r63": -4.4, "r51": 2.59, "r13": 2.26, "r23": -2.07, "r42": -1.97, "r11": -1.49, "r22": -1.35, "r31": -1.23, "r53": -1.18, "r12": 0.94, "r62": -0.57, "r61": 0.53, "r43": -0.44, "r21": -0.22, "r33": 0.19, "r32": -0.11}, "electrons_parts_pm_per_V": {"r52": -3.69, "r41": -3.72, "r63": -3.88, "r51": 2.03, "r13": 2.09, "r23": -1.94}, "ions_parts_pm_per_V": {"r52": -1.67, "r41": -1.41, "r63": -0.52, "r51": 0.56, "r13": 0.17, "r23": -0.13}, "refractive_indices_for_light_polarised": {"at θ = 71° from z and φ = −100° from x": 2.474, "at θ = 83° from z and φ = −7° from x": 2.514, "at θ = 20° from z and φ = 104° from x": 2.571}}, "structure": {"cell": {"a": 5.661, "b": 5.732, "c": 6.074, "alpha": 118.14, "beta": 116.98, "gamma": 89.82}, "sites": [["Ga", "1a", 0, 0, 0], ["P", "1a", 0.2413, 0.7492, 0.5071], ["Se", "1a", 0.3675, 0.405, 0.2536], ["Se", "1a", 0.5888, 0.1162, 0.7542], ["Se", "1a", 0.8767, 0.8496, 0.2528], ["S", "1a", 0.1428, 0.6465, 0.7424]], "relaxed_in": "r²SCAN+rVV10", "starting_structure": "a calculated one from the Open Quantum Materials Database"}, "ground_state": {"method": "r²SCAN+rVV10", "program": "dft", "energy_above_hull_meV_per_atom": 0, "magnetic_order": "none"}, "notes_on_the_results": {"notes": ["The electrons' response keeps r²SCAN's own gap, which is about 1.8 eV on its k-mesh, though a mesh can miss the band edges. The cell is clamped, as above its acoustic resonances, so the part that a piezoelectric strain adds is left out.", "The product n³r is largest for about the same light and field as r.", "The ratio of n³r to the clamped permittivity along the field is largest for about the same light and field as r."]}, "run_times": {"this_property": ["r²SCAN DFPT Raman tensors and χ⁽²⁾ with their ground state (6 atoms, 4×4×4 k-mesh, 180-point k-mesh for the density and further k-points of its own for the field's response): 93 s on 16 vCPUs (AMD EPYC).", "r²SCAN+rVV10 finite-difference Γ-point phonons with their ground state (6 atoms, 5×5×5 k-mesh): 52 s on 16 vCPUs (AMD EPYC).", "r²SCAN DFPT permittivity and Born charges with their ground state (6 atoms, 5×5×5 k-mesh, further k-points of its own for the field's response): 28 s on 16 vCPUs (AMD EPYC).", "Together these used 46 vCPU-minutes."]}}